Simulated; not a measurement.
{"formula": "MgFe4Al8", "space_group": "I4/mmm", "property": "electric field gradients and quadrupole couplings", "method": {"name": "r²SCAN", "program": "dft", "known_error": "In our tests on 74 crystals, none a known magnet or with a U, 83 quadrupole couplings lay typically 10% from the measured ones, but small ones can be far off, and in four salts with nearly degenerate d orbitals Fe's Mössbauer splittings were mostly 1.6 to 3 times too large."}, "notes": ["The gradients are for atoms at rest. Vzz is the tensor's principal value of largest size. A coupling is the size of eQVzz/h, for the isotope's tabulated quadrupole moment Q (Stone, IAEA, INDC(NDS)-0833, 2021). A site's number counts its element's sites in the structure's order.", "The gradients are those of the magnetic state, whose order, uneven filling of the orbitals or slight distortion can give a site a gradient or an asymmetry that the structure's symmetry forbids. Where it makes a site's atoms differ, the largest is given. An NQR line leaves out the hyperfine field of that order, which would split it.", "The remaining notes are on the crystal's structure and ground state.", "r²SCAN puts the magnetic metals Cr, Fe and Co too low in energy beside many of their compounds, so one that has been made can seem unstable, most of all where that element is among its competing phases.", "r²SCAN can give a metal moments that are too large, or that the real one lacks, and can choose the wrong order."], "caution": "Some of these results are doubtful; see the notes after them.", "structure": {"cell": {"a": 8.606, "c": 5.028}, "sites": [["Mg", "2a", 0, 0, 0], ["Fe", "8f", 0.25, 0.25, 0.25], ["Al", "8i", 0.3333, 0, 0], ["Al", "8j", 0.2766, 0.5, 0]], "relaxed_in": "r²SCAN", "starting_structure": "a calculated one from the Alexandria database"}, "values": {"sites": {"Mg": {"Vzz_1e21_V_per_m2": 0.52, "asymmetry": 0.0, "isotope": "25Mg", "quadrupole_coupling_size_MHz": 2.51, "highest_NQR_line_MHz": 0.754}, "Fe": {"Vzz_1e21_V_per_m2": -3.25, "asymmetry": 0.17}, "Al1": {"Vzz_1e21_V_per_m2": -2.77, "asymmetry": 0.27, "Vzz_axis": "at right angles to c", "isotope": "27Al", "quadrupole_coupling_size_MHz": 9.8, "highest_NQR_line_MHz": 2.9}, "Al2": {"Vzz_1e21_V_per_m2": -3.42, "asymmetry": 0.91, "Vzz_axis": "at right angles to c", "isotope": "27Al", "quadrupole_coupling_size_MHz": 12.1, "highest_NQR_line_MHz": 3.25}}}, "ground_state": {"method": "r²SCAN", "program": "dft", "energy_above_hull_meV_per_atom": 15, "magnetic_order": "ferromagnetic"}, "notes_on_the_results": {"notes": ["By Löwdin's projections, Al1's p orbital along the axis of Vzz holds 0.90 electrons, and the two across it 0.74 each on average; Al2's p orbital along the axis of Vzz holds 0.91 electrons, and the two across it 0.78 each on average. These counts move charge from anions to cations, so they compare only between sites with like neighbours, and to about 0.03 electron. In our tests an imbalance of under 0.2 electron followed the gradient poorly.", "At Mg and Fe, a coarser mesh of k-points may change the gradient by up to a quarter, or by 0.04 × 10²¹ V/m² where it is small.", "Where the asymmetry is near 1, Vzz's sign and axis say little."]}, "run_times": {"this_property": ["r²SCAN single point with electric field gradients, 2 runs (13 atoms, spin-polarised): 16 s (500 k-points) and 28 s (1,215 k-points) on 16 vCPUs (AMD EPYC).", "r²SCAN single point (13 atoms, 640 k-points, spin-polarised): 22 s on 16 vCPUs (AMD EPYC).", "Together these used 18 vCPU-minutes."]}}